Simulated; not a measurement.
{"material": "RuO₂ on AlP(001)", "family": "semiconductors under one contact", "design": {"semiconductor": "AlP", "face": "(001)", "contact": "RuO2"}, "name": "RuO₂ on AlP(001)", "semiconductor": "AlP", "semiconductor_face": "(001)", "contact": "RuO2", "contact_structure": "rutile type", "contact_space_group": "P4_2/mnm", "spin": "none, so any magnetic order is left out", "terminating_element": null, "segregated_element": null, "method": "Periodic cells of alternating semiconductor and contact, each with two interfaces and its own orientation of the contact, which takes the strain. The learned potential PET-MAD chose each cell's endings and arrangement. Our DFT code then relaxed all but the semiconductor's middle in r²SCAN (PAW, 480 eV). A barrier joins r²SCAN's Fermi level to the bulk's HSE06 band edges through the electrostatic potential in that middle, with spin–orbit coupling in the valence edge. It and the interface energy are means of the cell's two interfaces. The interface energy is against the bulk semiconductor and the strained contact, whose strain energy is the learned potential's, at the chemical potentials given, which are in the middle of any range that is left free, and against the pure element for any added atoms. That with no reservoir has each cell at the potentials that favour it least, of those that the two crystals allow. A relaxation has settled once its forces are under 0.12 eV/Å and the next step promises under 0.03 eV, or once they are under 0.35 eV/Å and two steps have gained under 0.03 eV.", "check_against_measurements": {"summary": "The calculated electron barriers were compared with 84 published values, for cleanly laid metals and a few silicides on 16 semiconductors, and their difference between two semiconductors under one contact was 0.42 eV off (root mean square), or 0.38 eV without two partly finished cases. Diamond, SiC, GaN and ZnO were then set aside, as their barriers had been 0.6 to 1.2 eV off in separate checks of changing the contact, and on the other eleven it was 0.30 eV off, against 0.58 eV for predicting none, with barriers that were 0.16 eV too low on average, and nearly 0.4 eV on ZnS, ZnTe and CdTe. The difference between two contacts on one III–V crystal was worse than predicting none, and so was that between two nitrides or other such compounds on Si or Ge. On Ge, counting a later comparison, six of the seven contacts that were calculated under 0.35 eV measure 0.49 to 0.60. The ordered alloys, InAs, GaSb, AlSb, AlP, BP, BAs, BeTe, CdSe, the polar faces of CdS, compound contacts on any of these but Si and Ge, hole barriers, interface energies and the effect of changing the face are unchecked.", "properties": {"electron barrier": {"bar": "missed, with an error in a change of 0.42 eV, against a bar of 0.40 and 1.50 for predicting no change, once two partly finished cases are counted", "least_change_taken_as_resolved": "0.45 eV"}}, "failed": {"a barrier's change between two contacts on one III–V crystal": "an error in a change of 0.22 eV, against a bar of 0.40 and 0.17 for predicting no change", "a barrier's change between two nitrides or other such compounds on Si or Ge": "an error in a change of 0.36 eV, against a bar of 0.40 and 0.26 for predicting no change"}}, "notes": ["every interface is clean and at 0 K; the search lets the outer 3 to 4 Å of each crystal mix, which for a reactive metal can take up most or all of the contact, as that may be only 11 Å thick", "the search is short and can miss the lowest arrangement, and the barriers have no image lowering or band bending", "the k-mesh is shifted to leave out the zone's centre, so states at a band's very edge aren't sampled; a negative barrier means that the Fermi level lies in the band, and its size is rough", "VASP supplied the band edges' small steps from the k-mesh to the true extrema, and the spin–orbit shift"], "caution": "Some of these results are doubtful; see the notes after them.", "electron_barrier_eV": 1.17, "hole_barrier_eV": 1.09, "hse06_band_gap_eV": 2.26, "interface_energy_J_per_m2": -4.3, "interface_energy_with_no_reservoir_J_per_m2": -2.59, "values_are": "means over the cells", "cells_without_a_result": 0, "barrier_standard_error_eV": 0.23, "barrier_standard_error_is": "from the difference between a cell's two interfaces", "chemical_potentials_against_the_elements_eV": {"Al": -0.75, "P": -0.75, "Ru": -1.77, "O": -0.89}, "cells": [{"contact_face": "(100)", "contact_strains_percent": [6.6, 0.9], "area_angstrom2": 89.8, "formula": "Al63O84P54Ru35", "electron_barrier_eV": 1.17, "hole_barrier_eV": 1.09, "interface_energy_J_per_m2": -4.3, "rough_electron_barriers_at_the_semiconductors_upper_and_lower_faces_from_the_field_in_its_middle_eV": [1.4, 0.94], "k_mesh": [4, 2, 1], "largest_force_eV_per_angstrom": 0.1, "relaxation_settled": true, "thickest_mixed_layer_angstrom": 1.5, "contact_atoms": 119, "contact_atoms_over_3.6_angstrom_from_the_semiconductors": 52, "structure_from_the_learned_potential": {"lattice_angstrom": [[7.738, 0.0, 0.0], [0.0, 11.608, 0.0], [-1.231, -5.751, 40.949]], "species": ["O", "O", "O", "O", "O", "O", "Ru", "O", "O", "O", "O", "O", "O", "Ru", "Ru", "Ru", "Ru", "Ru", "Al", "O", "O", "O", "O", "O", "O", "Al", "O", "O", "O", "O", "O", "O", "Al", "Al", "Al", "Al", "Al", "Al", "P", "P", "P", "P", "P", "P", "Al", "Al", "Al", "Al", "Al", "Al", "P", "P", "P", "P", "P", "P", "Al", "Al", "Al", "Al", "Al", "Al", "P", "P", "P", "P", "P", "P", "Al", "Al", "Al", "Al", "Al", "Al", "P", "P", "P", "P", "P", "P", "Al", "Al", "Al", "Al", "Al", "Al", "P", "P", "P", "P", "P", "P", "Al", "Al", "Al", "Al", "Al", "Al", "P", "P", "P", "P", "P", "P", "Al", "Al", "Al", "Al", "Al", "Al", "P", "P", "P", "P", "P", "P", "Al", "Al", "Al", "Al", "Al", "Al", "P", "P", "P", "P", "P", "P", "Al", "Al", "Al", "Al", "Al", "Al", "P", "P", "P", "P", "P", "P", "Al", "O", "O", "O", "O", "O", "O", "Al", "Al", "Al", "Al", "Al", "O", "O", "O", "O", "O", "O", "Ru", "Al", "Ru", "Ru", "Ru", "Ru", "O", "O", "O", "O", "O", "O", "O", "O", "O", "O", "O", "O", "Ru", "Ru", "Ru", "Ru", "Ru", "Ru", "O", "O", "O", "O", "O", "O", "O", "O", "O", "O", "O", "O", "Ru", "Ru", "Ru", "Ru", "Ru", "Ru", "O", "O", "O", "O", "O", "O", "O", "O", "O", "O", "O", "O", "Ru", "Ru", "Ru", "Ru", "Ru", "Ru", "O", "O", "O", "O", "O", "O", "O", "O", "O", "O", "O", "O", "Ru", "Ru", "Ru", "Ru", "Ru", "Ru"], "cartesian_positions_angstrom": [[2.446, 6.753, -15.802], [5.058, 4.896, -15.731], [7.541, 2.957, -15.711], [4.959, 10.704, -15.73], [7.654, 8.863, -15.622], [2.277, 0.911, -15.534], [1.081, 10.571, -15.365], [2.468, 3.944, -15.273], [7.328, 0.146, -15.321], [4.941, 1.975, -15.234], [2.64, 9.506, -15.273], [7.584, 5.912, -15.194], [4.894, 7.677, -14.889], [1.666, 5.631, -14.494], [4.302, 3.695, -14.472], [6.741, 1.733, -14.459], [4.283, 9.611, -14.314], [6.871, 7.624, -14.304], [2.454, 1.344, -13.807], [3.524, 5.432, -13.478], [3.497, 11.579, -13.364], [6.183, 3.332, -13.333], [6.092, 9.313, -13.374], [0.796, 1.727, -13.317], [1.025, 10.226, -13.289], [4.429, 6.96, -13.207], [0.902, 7.237, -13.073], [3.257, 2.72, -12.906], [3.409, 8.354, -12.767], [6.064, 6.483, -12.728], [1.024, 4.553, -12.666], [6.241, 0.386, -12.614], [7.153, 10.48, -12.576], [1.712, 8.753, -12.559], [7.71, 3.039, -12.502], [2.877, 4.312, -12.201], [7.655, 6.014, -12.17], [4.588, 0.296, -12.09], [0.16, 9.436, -10.542], [3.624, 5.61, -10.41], [4.039, 10.54, -10.179], [7.714, 2.894, -10.158], [3.954, 1.226, -10.054], [7.58, 5.174, -9.961], [1.958, 9.842, -9.052], [5.993, 9.697, -9.022], [5.492, 5.631, -8.938], [1.947, 2.031, -8.886], [1.907, 5.759, -8.861], [5.862, 1.951, -8.815], [5.735, 7.706, -7.688], [1.921, 7.825, -7.656], [1.914, 0.061, -7.538], [5.997, 11.574, -7.52], [1.956, 3.882, -7.428], [5.698, 3.831, -7.424], [3.936, 0.004, -6.211], [3.831, 3.86, -6.06], [3.841, 7.753, -6.215], [0.075, 0.002, -6.091], [-0.033, 3.862, -6.138], [-0.033, 7.742, -6.243], [3.869, 1.935, -4.788], [3.869, 5.804, -4.788], [3.869, 9.673, -4.788], [0.0, 1.935, -4.788], [0.0, 5.804, -4.788], [0.0, 9.673, -4.788], [5.804, 9.673, -3.42], [5.804, 1.935, -3.42], [5.804, 5.804, -3.42], [1.935, 9.673, -3.42], [1.935, 1.935, -3.42], [1.935, 5.804, -3.42], [5.804, 11.608, -2.052], [5.804, 3.869, -2.052], [5.804, 7.738, -2.052], [1.935, 11.608, -2.052], [1.935, 3.869, -2.052], [1.935, 7.738, -2.052], [0.0, 7.738, -0.684], [0.0, 0.0, -0.684], [0.0, 3.869, -0.684], [3.869, 7.738, -0.684], [3.869, 0.0, -0.684], [3.869, 3.869, -0.684], [0.0, 9.673, 0.684], [0.0, 1.935, 0.684], [0.0, 5.804, 0.684], [3.869, 9.673, 0.684], [3.869, 1.935, 0.684], [3.869, 5.804, 0.684], [1.935, 5.804, 2.052], [1.935, 9.673, 2.052], [1.935, 1.935, 2.052], [5.804, 5.804, 2.052], [5.804, 9.673, 2.052], [5.804, 1.935, 2.052], [1.935, 7.738, 3.42], [1.935, 11.608, 3.42], [1.935, 3.869, 3.42], [5.804, 7.738, 3.42], [5.804, 11.608, 3.42], [5.804, 3.869, 3.42], [3.869, 3.869, 4.788], [3.869, 7.738, 4.788], [3.869, 0.0, 4.788], [7.738, 3.869, 4.788], [7.738, 7.738, 4.788], [7.738, 0.0, 4.788], [3.909, 5.805, 6.144], [3.884, 9.672, 6.14], [3.884, 1.933, 6.153], [7.695, 5.807, 6.148], [7.722, 9.673, 6.152], [7.73, 1.932, 6.16], [1.934, 5.824, 7.435], [1.939, 9.578, 7.504], [1.942, 2.018, 7.529], [5.795, 9.754, 7.568], [5.803, 1.844, 7.574], [5.798, 5.804, 7.63], [1.951, 11.586, 8.676], [5.806, 3.741, 8.906], [5.786, 7.863, 8.906], [1.951, 4.015, 8.883], [1.926, 7.624, 8.901], [5.79, 11.6, 9.14], [0.226, 11.51, 10.265], [7.739, 3.95, 10.291], [7.715, 7.746, 10.324], [3.624, -0.003, 10.325], [3.89, 3.923, 10.331], [3.869, 7.688, 10.33], [0.903, 1.952, 11.344], [6.954, 5.81, 11.559], [2.928, 9.613, 11.55], [3.032, 1.982, 11.556], [4.732, 5.809, 11.583], [0.681, 9.637, 11.623], [3.078, 9.756, 13.91], [2.256, 5.518, 14.201], [4.801, 9.387, 14.237], [7.392, 7.469, 14.261], [4.803, 3.539, 14.274], [2.227, 11.294, 14.298], [7.422, 1.696, 14.323], [0.591, 5.996, 14.628], [5.766, 7.985, 14.722], [3.166, 4.072, 14.713], [0.599, 0.236, 14.753], [5.777, 2.149, 14.767], [2.271, 8.454, 14.813], [7.5, 4.489, 14.881], [4.873, 6.494, 14.896], [4.826, 0.7, 14.91], [7.379, 10.39, 14.93], [2.165, 2.672, 14.953], [3.057, 6.773, 15.707], [0.487, 2.928, 15.716], [0.494, 8.702, 15.726], [5.659, 4.794, 15.729], [5.544, 10.626, 15.777], [3.029, 0.907, 15.795], [1.079, 6.747, 16.302], [3.673, 4.837, 16.342], [6.245, 8.696, 16.361], [6.348, 2.876, 16.361], [1.051, 0.975, 16.39], [3.753, 10.816, 16.563], [1.153, 3.933, 17.098], [3.764, 7.857, 17.084], [1.189, 9.793, 17.096], [6.347, 5.879, 17.105], [3.751, 2.039, 17.124], [6.323, 0.094, 17.134], [5.553, 1.763, 17.969], [5.546, 7.557, 17.955], [2.962, 3.696, 17.954], [0.378, 11.434, 17.969], [2.991, 9.553, 17.918], [0.384, 5.619, 17.948], [4.788, 9.267, 18.75], [4.773, 3.478, 18.752], [2.177, 11.221, 18.764], [7.363, 7.335, 18.736], [2.198, 5.406, 18.73], [7.35, 1.529, 18.768], [4.761, 0.565, 19.261], [4.769, 6.366, 19.252], [2.185, 2.51, 19.256], [7.342, 10.236, 19.259], [2.194, 8.319, 19.21], [7.346, 4.441, 19.255], [5.554, 10.481, 20.084], [5.555, 4.688, 20.08], [2.975, 0.818, 20.082], [0.405, 8.565, 20.054], [2.986, 6.638, 20.053], [0.397, 2.759, 20.077], [3.769, 10.739, 20.923], [3.759, 4.953, 20.912], [1.19, 1.075, 20.922], [6.354, 8.81, 20.921], [1.2, 6.903, 20.873], [6.348, 3.009, 20.913], [6.357, 0.091, 21.378], [6.354, 5.924, 21.376], [3.779, 2.043, 21.358], [1.201, 9.767, 21.373], [3.767, 7.863, 21.367], [1.175, 3.998, 21.37], [5.56, 1.774, 22.198], [5.545, 7.6, 22.217], [2.96, 3.718, 22.191], [0.414, 11.433, 22.209], [2.98, 9.508, 22.232], [0.422, 5.715, 22.166], [4.763, 9.274, 23.083], [4.746, 3.443, 23.042], [2.209, 11.175, 23.053], [7.333, 7.34, 23.071], [2.156, 5.399, 23.06], [7.345, 1.498, 23.05], [4.793, 0.578, 23.54], [4.668, 6.375, 23.469], [2.239, 2.409, 23.469], [7.365, 10.224, 23.532], [2.15, 8.266, 23.547], [7.42, 4.547, 23.59], [5.585, 10.511, 24.39], [5.431, 4.708, 24.301], [3.006, 0.764, 24.341], [0.358, 8.56, 24.366], [2.935, 6.598, 24.375], [0.483, 2.631, 24.308]]}, "structure_relaxed_in_r2scan": {"lattice_angstrom": [[7.738, 0.0, 0.0], [0.0, 11.608, 0.0], [-1.246, -5.767, 40.916]], "species": ["O", "O", "O", "O", "O", "O", "Ru", "O", "O", "O", "O", "O", "O", "Ru", "Ru", "Ru", "Ru", "Ru", "Al", "O", "O", "O", "O", "O", "O", "Al", "O", "O", "O", "O", "O", "O", "Al", "Al", "Al", "Al", "Al", "Al", "P", "P", "P", "P", "P", "P", "Al", "Al", "Al", "Al", "Al", "Al", "P", "P", "P", "P", "P", "P", "Al", "Al", "Al", "Al", "Al", "Al", "P", "P", "P", "P", "P", "P", "Al", "Al", "Al", "Al", "Al", "Al", "P", "P", "P", "P", "P", "P", "Al", "Al", "Al", "Al", "Al", "Al", "P", "P", "P", "P", "P", "P", "Al", "Al", "Al", "Al", "Al", "Al", "P", "P", "P", "P", "P", "P", "Al", "Al", "Al", "Al", "Al", "Al", "P", "P", "P", "P", "P", "P", "Al", "Al", "Al", "Al", "Al", "Al", "P", "P", "P", "P", "P", "P", "Al", "Al", "Al", "Al", "Al", "Al", "P", "P", "P", "P", "P", "P", "Al", "O", "O", "O", "O", "O", "O", "Al", "Al", "Al", "Al", "Al", "O", "O", "O", "O", "O", "O", "Ru", "Al", "Ru", "Ru", "Ru", "Ru", "O", "O", "O", "O", "O", "O", "O", "O", "O", "O", "O", "O", "Ru", "Ru", "Ru", "Ru", "Ru", "Ru", "O", "O", "O", "O", "O", "O", "O", "O", "O", "O", "O", "O", "Ru", "Ru", "Ru", "Ru", "Ru", "Ru", "O", "O", "O", "O", "O", "O", "O", "O", "O", "O", "O", "O", "Ru", "Ru", "Ru", "Ru", "Ru", "Ru", "O", "O", "O", "O", "O", "O", "O", "O", "O", "O", "O", "O", "Ru", "Ru", "Ru", "Ru", "Ru", "Ru"], "cartesian_positions_angstrom": [[2.463, 6.765, -15.798], [5.066, 4.901, -15.739], [7.558, 2.979, -15.694], [4.977, 10.699, -15.726], [7.662, 8.849, -15.64], [2.292, 0.937, -15.526], [1.089, 10.598, -15.364], [2.48, 3.946, -15.3], [7.327, 0.177, -15.324], [4.961, 1.996, -15.263], [2.637, 9.498, -15.228], [7.597, 5.92, -15.196], [4.89, 7.658, -14.91], [1.682, 5.629, -14.509], [4.299, 3.697, -14.499], [6.756, 1.737, -14.466], [4.279, 9.608, -14.318], [6.886, 7.615, -14.328], [2.441, 1.327, -13.782], [3.529, 5.4, -13.461], [3.501, 11.573, -13.372], [6.158, 3.31, -13.34], [6.104, 9.32, -13.408], [0.793, 1.738, -13.3], [1.031, 10.242, -13.271], [4.429, 6.934, -13.245], [0.918, 7.229, -13.076], [3.252, 2.727, -12.928], [3.428, 8.335, -12.78], [6.077, 6.499, -12.75], [1.02, 4.572, -12.661], [6.247, 0.387, -12.634], [7.153, 10.478, -12.577], [1.733, 8.749, -12.617], [7.702, 3.062, -12.507], [2.858, 4.299, -12.186], [7.66, 6.031, -12.156], [4.594, 0.298, -12.104], [0.125, 9.427, -10.519], [3.625, 5.597, -10.387], [4.016, 10.537, -10.179], [7.71, 2.904, -10.152], [3.942, 1.226, -10.06], [7.586, 5.178, -9.948], [1.934, 9.833, -9.056], [5.968, 9.683, -9.015], [5.495, 5.642, -8.925], [1.945, 2.036, -8.886], [1.912, 5.771, -8.843], [5.847, 1.955, -8.817], [5.736, 7.702, -7.669], [1.921, 7.832, -7.642], [1.912, 0.062, -7.551], [5.979, 11.572, -7.533], [1.944, 3.881, -7.429], [5.703, 3.835, -7.425], [3.928, 0.006, -6.212], [3.828, 3.86, -6.065], [3.84, 7.75, -6.206], [0.065, 0.002, -6.102], [-0.034, 3.863, -6.131], [-0.033, 7.742, -6.235], [3.869, 1.935, -4.788], [3.869, 5.804, -4.788], [3.869, 9.673, -4.788], [0.0, 1.935, -4.788], [0.0, 5.804, -4.788], [0.0, 9.673, -4.788], [5.804, 9.673, -3.42], [5.804, 1.935, -3.42], [5.804, 5.804, -3.42], [1.935, 9.673, -3.42], [1.935, 1.935, -3.42], [1.935, 5.804, -3.42], [5.804, 11.608, -2.052], [5.804, 3.869, -2.052], [5.804, 7.738, -2.052], [1.935, 11.608, -2.052], [1.935, 3.869, -2.052], [1.935, 7.738, -2.052], [0.0, 7.738, -0.684], [0.0, 0.0, -0.684], [0.0, 3.869, -0.684], [3.869, 7.738, -0.684], [3.869, 0.0, -0.684], [3.869, 3.869, -0.684], [0.0, 9.673, 0.684], [0.0, 1.935, 0.684], [0.0, 5.804, 0.684], [3.869, 9.673, 0.684], [3.869, 1.935, 0.684], [3.869, 5.804, 0.684], [1.935, 5.804, 2.052], [1.935, 9.673, 2.052], [1.935, 1.935, 2.052], [5.804, 5.804, 2.052], [5.804, 9.673, 2.052], [5.804, 1.935, 2.052], [1.935, 7.738, 3.42], [1.935, 11.608, 3.42], [1.935, 3.869, 3.42], [5.804, 7.738, 3.42], [5.804, 11.608, 3.42], [5.804, 3.869, 3.42], [3.869, 3.869, 4.788], [3.869, 7.738, 4.788], [3.869, 0.0, 4.788], [7.738, 3.869, 4.788], [7.738, 7.738, 4.788], [7.738, 0.0, 4.788], [3.91, 5.803, 6.153], [3.879, 9.674, 6.151], [3.884, 1.934, 6.164], [7.693, 5.805, 6.158], [7.714, 9.674, 6.158], [7.725, 1.934, 6.176], [1.934, 5.83, 7.436], [1.93, 9.585, 7.497], [1.943, 2.018, 7.527], [5.79, 9.744, 7.564], [5.797, 1.845, 7.582], [5.798, 5.809, 7.625], [1.941, 11.591, 8.693], [5.801, 3.75, 8.925], [5.786, 7.853, 8.911], [1.952, 4.017, 8.894], [1.929, 7.637, 8.9], [5.78, 11.593, 9.139], [0.196, 11.472, 10.264], [7.733, 3.979, 10.282], [7.724, 7.765, 10.294], [3.634, -0.069, 10.31], [3.891, 3.975, 10.314], [3.86, 7.716, 10.309], [0.914, 1.96, 11.304], [6.946, 5.835, 11.55], [2.932, 9.599, 11.574], [3.009, 1.981, 11.438], [4.751, 5.84, 11.563], [0.68, 9.62, 11.629], [3.088, 9.774, 13.955], [2.252, 5.512, 14.233], [4.806, 9.394, 14.268], [7.386, 7.457, 14.284], [4.799, 3.531, 14.294], [2.23, 11.313, 14.313], [7.415, 1.695, 14.321], [0.588, 5.991, 14.663], [5.761, 7.979, 14.735], [3.16, 4.059, 14.738], [0.593, 0.243, 14.756], [5.777, 2.141, 14.787], [2.29, 8.482, 14.876], [7.504, 4.483, 14.884], [4.87, 6.492, 14.894], [4.823, 0.692, 14.934], [7.379, 10.404, 14.93], [2.156, 2.665, 14.94], [3.066, 6.766, 15.714], [0.487, 2.915, 15.724], [0.488, 8.705, 15.726], [5.669, 4.791, 15.736], [5.559, 10.622, 15.792], [3.025, 0.915, 15.811], [1.102, 6.744, 16.318], [3.682, 4.835, 16.355], [6.252, 8.695, 16.376], [6.359, 2.866, 16.374], [1.048, 0.989, 16.397], [3.764, 10.804, 16.566], [1.166, 3.941, 17.095], [3.759, 7.84, 17.091], [1.175, 9.786, 17.098], [6.342, 5.878, 17.113], [3.754, 2.028, 17.134], [6.325, 0.082, 17.147], [5.551, 1.756, 17.98], [5.549, 7.557, 17.952], [2.966, 3.697, 17.958], [0.382, 11.434, 17.966], [2.987, 9.541, 17.904], [0.388, 5.616, 17.95], [4.782, 9.266, 18.758], [4.775, 3.477, 18.756], [2.182, 11.213, 18.77], [7.365, 7.331, 18.745], [2.202, 5.415, 18.752], [7.356, 1.53, 18.779], [4.757, 0.551, 19.238], [4.771, 6.367, 19.232], [2.189, 2.505, 19.234], [7.338, 10.232, 19.238], [2.193, 8.314, 19.187], [7.351, 4.435, 19.232], [5.548, 10.477, 20.068], [5.561, 4.698, 20.064], [2.975, 0.809, 20.071], [0.407, 8.565, 20.05], [2.989, 6.638, 20.046], [0.406, 2.762, 20.069], [3.77, 10.736, 20.933], [3.773, 4.959, 20.916], [1.198, 1.08, 20.928], [6.353, 8.809, 20.923], [1.205, 6.911, 20.876], [6.358, 3.019, 20.914], [6.36, 0.099, 21.345], [6.365, 5.934, 21.341], [3.793, 2.038, 21.327], [1.198, 9.775, 21.349], [3.766, 7.864, 21.341], [1.196, 4.01, 21.332], [5.566, 1.778, 22.175], [5.546, 7.606, 22.203], [2.974, 3.724, 22.176], [0.404, 11.444, 22.197], [2.97, 9.508, 22.223], [0.422, 5.716, 22.14], [4.756, 9.27, 23.082], [4.75, 3.45, 23.028], [2.202, 11.179, 23.04], [7.33, 7.349, 23.063], [2.166, 5.405, 23.049], [7.35, 1.503, 23.036], [4.794, 0.579, 23.505], [4.676, 6.372, 23.44], [2.241, 2.426, 23.453], [7.353, 10.237, 23.509], [2.141, 8.267, 23.511], [7.421, 4.538, 23.55], [5.575, 10.51, 24.365], [5.434, 4.702, 24.274], [3.009, 0.767, 24.308], [0.351, 8.552, 24.354], [2.929, 6.596, 24.354], [0.488, 2.631, 24.284]]}}], "notes_on_the_results": {"notes": ["a negative interface energy may mean that the two crystals gain by reacting, or may come from where a free chemical potential was put in its range. The barrier is that of the arrangements found, and another search could give a different one", "the search could add or remove atoms at the chemical potentials given, as if from a reservoir, and the interface energy includes what that gained; had the two crystals been their only source, with pure elements left over, the same cells would give −2.59 J/m², or less if those elements reacted in turn"]}, "run_times": ["structure search with the learned potential PET-MAD, 4 runs (185 to 236 atoms): 1,077 to 1,392 s each on 16 vCPUs (AMD EPYC).", "r²SCAN relaxation in our DFT code (236 atoms): 265 s on 16 vCPUs (AMD EPYC).", "r²SCAN single point in our DFT code (236 atoms): 627 s on 16 vCPUs (AMD EPYC)."]}